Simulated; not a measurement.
{"formula": "GaAs", "space_group": "F-43m", "property": "relaxed structure and ground state", "method": {"name": "optB86b-vdW", "program": "VASP 6.6.1", "in_general": "The crystal is relaxed with density functional theory in VASP, a plane-wave PAW code, using optB86b-vdW, a nonlocal van der Waals functional, with spin. DFT starts from a learned potential's guess (PET-MAD or PET-OMat) where that lies near the starting structure, and from the starting structure too where the guess goes far. A few collinear magnetic orders are tried wherever a moment survives, and the relaxation keeps the starting symmetry unless such an order lowers it. All this is at 0 K, for perfectly ordered crystals, without zero-point energy, spin–orbit coupling or a Hubbard U. VASP gives the energies, forces and stresses, and our own optimiser moves the atoms and the cell, with the stress corrected for the finite cutoff."}, "values": {"volume_Å3_per_atom": 23.19, "density_g_per_cm3": 5.18, "formation_energy_eV_per_atom": -0.33, "band_gap_eV": 0.25, "least_direct_gap_eV": 0.25, "magnetic_order": "none"}, "structure": {"cell": {"a": 5.704}, "sites": [["Ga", "4a", 0, 0, 0], ["As", "4c", 0.25, 0.25, 0.25]], "relaxed_in": "optB86b-vdW", "starting_structure": "a measured one from the Crystallography Open Database", "before_relaxation": {"space_group": "F-43m", "cell": {"a": 5.654}, "sites": [["Ga", "4a", 0, 0, 0], ["As", "4c", 0.25, 0.25, 0.25]]}}, "measured": ["Measured at an unlisted temperature: a = 5.654 Å (Wyckoff, Crystal Structures, volume 1, 1963; COD 9008845). The relaxed volume is 2.7% larger."], "notes_on_the_results": {"notes": ["Relaxed GaAs: space group F-43m, 2 atoms in the primitive cell, 23.19 Å³ per atom, 5.18 g/cm³", "Neighbours: Ga has 4 As at 2.47 Å [GaAs₄ tetrahedron]. As has 4 Ga at 2.47 Å.", "Formation energy: −0.330 eV per atom, from α-Ga (space group Cmce) and grey As (space group R-3m).", "Magnetism: no moments survive from a start with parallel spins.", "Band gap (optB86b-vdW): 0.25 eV, direct, at Γ."]}, "run_times": {"this_calculation": ["VASP, optB86b-vdW single point, 2 runs (2 atoms): 9 s (432 k-points) and 57 s (5×5×5 k-mesh, spin-polarised, light settings) on 16 vCPUs (AMD EPYC).", "The learned potential PET-OMat, finite-difference Hessian to precondition DFT's relaxation (2 atoms): 10 s on 4 vCPUs (AMD EPYC).", "VASP, optB86b-vdW relaxation (2 atoms, 6×6×6 k-mesh, 5 steps): 34 s on 16 vCPUs (AMD EPYC).", "VASP, optB86b-vdW single point with band energies (2 atoms, 432 k-points, bands at 100 k-points): 22 s on 16 vCPUs (AMD EPYC).", "Together these used 33 vCPU-minutes."]}}